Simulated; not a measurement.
{"material": "amorphous Zr₀.₈Al₀.₂O₁.₁₆N₀.₅ on GaN", "family": "amorphous insulators on GaN and silicon carbide", "design": {"channel": "GaN", "host": "Zr", "guest": "Al", "share": 0.2, "nitrogen": 0.3}, "what": "one cell of amorphous Zr₀.₈Al₀.₂O₁.₁₆N₀.₅", "formula": "Al8Zr32N20O46", "method": "Quenched from the melt with the learned potential PET-MAD, which also gave the vibrations, and relaxed with its cell in r²SCAN (our DFT code). The gap with vibrations is from one snapshot, so its difference from the gap at rest is noisy. A gap is at Γ. It passes over one filled level for every 20 anions, and up to as many empty ones that are spread over fewer than ten atoms. The optical permittivity is from r²SCAN in VASP.", "check_against_measurements": {"summary": "Barriers for holes were compared with 18 photoemission values from three groups, mostly of simple oxides on GaN. A change of insulator within one group's values was 0.63 eV off, against 1.03 eV for predicting no change, but among the metal oxides alone it was hardly better than predicting no change. Barriers for electrons failed the same check (1.6 eV off, no better than no change), and oxynitrides, the interface's own dipole and the other properties are unchecked.", "properties": {"barrier for holes": {"bar": "missed, with an error in a change of 0.63 eV, where 0.5 was allowed and predicting no change gives 1.03", "least_change_taken_as_resolved": "0.65 eV"}}, "failed": {"barrier for electrons": "an error in a change of 1.63 eV, against a bar of 0.50 and 1.60 for predicting no change"}}, "known_limit": "Against 12 measured cases on GaN and SiC, ten of this method's conduction edges were within about 0.8 eV, as often high as low. MgO's was about 3 eV too low, and that of an oxide of Al and Ti 1.5 eV too high. So a change in the barrier for electrons between insulators was no better than predicting none.", "caveats": ["By our own rule, a cell is partly crystallised if its cations' strongest Bragg peak is over half a perfect crystal's. Glassy ones have 0.15 to 0.4 of it, and some lie between.", "The hybrid's gaps of these glasses can miss those of real films by about 2 eV either way. Silica's is 9.9 eV against a measured 8.9 (Afanas'ev and Stesmans, 2000), and MgO's barriers on GaN are 2.3 eV for holes and 0.1 for electrons, against a measured 1.2 and 2.8 (Supardan and colleagues, 2019)."], "quench_ps": 13.8, "partly_crystallised": false, "density_g_cm3": 5.055, "optical_permittivity_zz": 5.068, "gap_ev": {"r2scan": 3.154, "hse06": 4.005, "dielectric_dependent_pbe0": 4.33, "dielectric_dependent_pbe0_with_vibrations": 4.078}, "cations": {"Al": {"anions_around": 4.75, "median_bond_angstrom": 1.871}, "Zr": {"anions_around": 6.281, "median_bond_angstrom": 2.157}}, "largest_force_left_ev_angstrom": 0.047, "structure_from_learned_potential": {"lattice_angstrom": [[11.107, 0.0, 0.0], [0.0, 11.107, 0.0], [0.0, 0.0, 11.107]], "sites_fractional": [["O", 0.9806, 0.7869, 0.4219], ["Al", 0.8001, 0.2563, 0.5959], ["Zr", 0.9111, 0.962, 0.4827], ["Zr", 0.1604, 0.1523, 0.4677], ["Zr", 0.017, 0.8328, 0.0478], ["Zr", 0.5975, 0.6765, 0.9012], ["O", 0.2096, 0.5666, 0.0525], ["O", 0.2796, 0.5733, 0.7835], ["O", 0.5014, 0.6026, 0.7664], ["N", 0.7676, 0.3163, 0.4445], ["O", 0.5258, 0.9695, 0.5802], ["O", 0.8892, 0.1368, 0.9528], ["Zr", 0.4957, 0.052, 0.1038], ["Zr", 0.109, 0.9122, 0.7442], ["N", 0.1327, 0.294, 0.9366], ["Zr", 0.7509, 0.9635, 0.014], ["Al", 0.3272, 0.9386, 0.9198], ["Zr", 0.2401, 0.5109, 0.2495], ["Al", 0.4054, 0.4789, 0.7619], ["Zr", 0.6051, 0.7666, 0.5522], ["O", 0.6106, 0.5683, 0.058], ["O", 0.7109, 0.4006, 0.6638], ["O", 0.4115, 0.7649, 0.9237], ["N", 0.5376, 0.8392, 0.3795], ["N", 0.2226, 0.623, 0.4033], ["Zr", 0.1964, 0.9748, 0.2196], ["Zr", 0.7968, 0.6, 0.1084], ["N", 0.8742, 0.2219, 0.214], ["O", 0.7405, 0.7807, 0.9806], ["Zr", 0.3255, 0.2335, 0.93], ["N", 0.7421, 0.9706, 0.8328], ["O", 0.3092, 0.9134, 0.7565], ["Zr", 0.8096, 0.7893, 0.7803], ["O", 0.1843, 0.8349, 0.9369], ["O", 0.9665, 0.8582, 0.8758], ["Zr", 0.0569, 0.4685, 0.0088], ["N", 0.6889, 0.1632, 0.7036], ["Zr", 0.6983, 0.8792, 0.2947], ["Zr", 0.5255, 0.3973, 0.0611], ["N", 0.7926, 0.0329, 0.3434], ["O", 0.2374, 0.072, 0.9228], ["O", 0.8775, 0.9272, 0.141], ["N", 0.1566, 0.7399, 0.6692], ["Zr", 0.4341, 0.9959, 0.4271], ["Zr", 0.5754, 0.0084, 0.752], ["O", 0.4815, 0.002, 0.9206], ["N", 0.761, 0.6044, 0.852], ["O", 0.8667, 0.6569, 0.6383], ["N", 0.0264, 0.5039, 0.8232], ["Zr", 0.8632, 0.0842, 0.7615], ["O", 0.3421, 0.9329, 0.1004], ["O", 0.8854, 0.1187, 0.5744], ["O", 0.4183, 0.7183, 0.5629], ["N", 0.2871, 0.8778, 0.3897], ["O", 0.9152, 0.9124, 0.67], ["O", 0.6547, 0.3206, 0.1689], ["O", 0.1438, 0.4571, 0.629], ["Zr", 0.8515, 0.5094, 0.7384], ["O", 0.9839, 0.5206, 0.4441], ["Zr", 0.5877, 0.3036, 0.7741], ["Zr", 0.7933, 0.2665, 0.0474], ["O", 0.0435, 0.0316, 0.3485], ["O", 0.4416, 0.1723, 0.7634], ["O", 0.7659, 0.8288, 0.4781], ["Zr", 0.0828, 0.3174, 0.7493], ["N", 0.6601, 0.6, 0.4784], ["O", 0.3986, 0.4307, 0.192], ["O", 0.1515, 0.7966, 0.1711], ["O", 0.5239, 0.0914, 0.2922], ["O", 0.6637, 0.119, 0.056], ["O", 0.3752, 0.6645, 0.2023], ["Al", 0.1325, 0.5843, 0.7243], ["Zr", 0.6108, 0.4265, 0.505], ["Zr", 0.6972, 0.2051, 0.3152], ["Zr", 0.9367, 0.3673, 0.3226], ["O", 0.6156, 0.9078, 0.1335], ["N", 0.2579, 0.3737, 0.3791], ["O", 0.9647, 0.6557, 0.0589], ["O", 0.2147, 0.2291, 0.6552], ["N", 0.6187, 0.8044, 0.738], ["N", 0.048, 0.2874, 0.4519], ["O", 0.2693, 0.1187, 0.3043], ["O", 0.7841, 0.7257, 0.2517], ["N", 0.412, 0.2192, 0.0894], ["Zr", 0.1469, 0.7761, 0.4816], ["Al", 0.3727, 0.2413, 0.6314], ["Al", 0.078, 0.125, 0.9576], ["Zr", 0.2887, 0.7282, 0.0592], ["N", 0.0709, 0.037, 0.1027], ["O", 0.0747, 0.4344, 0.2011], ["O", 0.6675, 0.3434, 0.9315], ["O", 0.8275, 0.5141, 0.2694], ["N", 0.4316, 0.385, 0.8942], ["O", 0.8762, 0.4331, 0.0403], ["Zr", 0.8436, 0.6424, 0.4197], ["Al", 0.9357, 0.0641, 0.2256], ["N", 0.4627, 0.3826, 0.6364], ["O", 0.0496, 0.0944, 0.7952], ["Al", 0.13, 0.4412, 0.4737], ["Zr", 0.3837, 0.2729, 0.2975], ["Zr", 0.3564, 0.7373, 0.731], ["Zr", 0.3884, 0.7237, 0.3719], ["O", 0.5394, 0.3137, 0.3802], ["O", 0.366, 0.1561, 0.4994], ["O", 0.9061, 0.3007, 0.7182], ["O", 0.1135, 0.9755, 0.5649]]}, "structure_after_r2scan": {"lattice_angstrom": [[11.113, 0.043, 0.156], [0.043, 11.111, -0.051], [0.156, -0.051, 11.047]], "sites_fractional": [["O", 0.9816, 0.79, 0.4159], ["Al", 0.8035, 0.2574, 0.5944], ["Zr", 0.9138, 0.9637, 0.4814], ["Zr", 0.1633, 0.1799, 0.459], ["Zr", 0.0156, 0.8334, 0.0475], ["Zr", 0.5948, 0.6833, 0.9044], ["O", 0.2113, 0.5624, 0.0556], ["O", 0.2786, 0.5703, 0.7872], ["O", 0.5015, 0.6018, 0.7741], ["N", 0.7683, 0.3173, 0.4441], ["O", 0.5198, 0.965, 0.5809], ["O", 0.8896, 0.1329, 0.9542], ["Zr", 0.493, 0.0467, 0.1051], ["Zr", 0.111, 0.9132, 0.7386], ["N", 0.1324, 0.2932, 0.9345], ["Zr", 0.7547, 0.969, 0.0124], ["Al", 0.324, 0.9357, 0.9222], ["Zr", 0.2438, 0.5007, 0.2452], ["Al", 0.4068, 0.4782, 0.768], ["Zr", 0.6051, 0.7704, 0.553], ["O", 0.6058, 0.5711, 0.0576], ["O", 0.7121, 0.4034, 0.6635], ["O", 0.408, 0.7683, 0.9249], ["N", 0.5349, 0.8359, 0.3771], ["N", 0.2227, 0.6047, 0.4054], ["Zr", 0.1896, 0.9722, 0.2244], ["Zr", 0.7954, 0.6032, 0.1001], ["N", 0.8725, 0.2248, 0.213], ["O", 0.7419, 0.7848, 0.9787], ["Zr", 0.3281, 0.2303, 0.9336], ["N", 0.7391, 0.9752, 0.8319], ["O", 0.3072, 0.9101, 0.7571], ["Zr", 0.8107, 0.792, 0.7821], ["O", 0.1821, 0.8327, 0.9414], ["O", 0.9646, 0.8651, 0.8767], ["Zr", 0.0588, 0.4664, 0.0099], ["N", 0.6883, 0.1628, 0.6979], ["Zr", 0.6986, 0.8845, 0.2921], ["Zr", 0.5279, 0.3984, 0.0622], ["N", 0.7953, 0.0357, 0.3454], ["O", 0.2363, 0.071, 0.923], ["O", 0.8755, 0.9304, 0.1431], ["N", 0.1563, 0.7352, 0.6713], ["Zr", 0.4272, 0.9906, 0.4262], ["Zr", 0.5728, 0.0084, 0.7506], ["O", 0.4763, 0.0049, 0.9204], ["N", 0.7616, 0.6051, 0.8593], ["O", 0.8655, 0.6619, 0.6426], ["N", 0.0251, 0.4994, 0.8239], ["Zr", 0.8644, 0.0854, 0.7596], ["O", 0.3382, 0.9305, 0.1012], ["O", 0.8926, 0.1217, 0.5728], ["O", 0.4224, 0.7107, 0.5656], ["N", 0.2857, 0.8633, 0.3913], ["O", 0.9122, 0.9152, 0.6687], ["O", 0.6562, 0.3231, 0.1694], ["O", 0.1439, 0.4578, 0.6262], ["Zr", 0.8514, 0.5116, 0.7394], ["O", 0.9807, 0.5308, 0.4421], ["Zr", 0.5899, 0.3036, 0.773], ["Zr", 0.7942, 0.2682, 0.0467], ["O", 0.045, 0.0439, 0.3498], ["O", 0.4409, 0.1731, 0.7609], ["O", 0.7638, 0.8323, 0.4735], ["Zr", 0.0813, 0.3168, 0.7466], ["N", 0.6624, 0.6032, 0.4782], ["O", 0.4082, 0.428, 0.2037], ["O", 0.145, 0.7962, 0.1748], ["O", 0.5293, 0.0872, 0.2939], ["O", 0.6624, 0.1204, 0.0595], ["O", 0.3711, 0.6601, 0.2025], ["Al", 0.1337, 0.5808, 0.7269], ["Zr", 0.6128, 0.4303, 0.5059], ["Zr", 0.6977, 0.2049, 0.315], ["Zr", 0.9305, 0.3723, 0.3229], ["O", 0.6154, 0.9085, 0.1309], ["N", 0.2486, 0.3524, 0.3741], ["O", 0.9652, 0.6562, 0.0543], ["O", 0.2161, 0.2317, 0.6443], ["N", 0.6183, 0.8067, 0.7407], ["N", 0.0387, 0.3021, 0.4563], ["O", 0.2857, 0.1012, 0.3064], ["O", 0.782, 0.7297, 0.2447], ["N", 0.412, 0.2183, 0.0935], ["Zr", 0.1428, 0.7665, 0.4822], ["Al", 0.3765, 0.2421, 0.6289], ["Al", 0.0789, 0.1241, 0.9571], ["Zr", 0.2851, 0.7271, 0.0632], ["N", 0.0709, 0.038, 0.1047], ["O", 0.0757, 0.4305, 0.2018], ["O", 0.6688, 0.3408, 0.9302], ["O", 0.8277, 0.5193, 0.2662], ["N", 0.4318, 0.3834, 0.899], ["O", 0.8768, 0.4333, 0.0396], ["Zr", 0.8416, 0.6484, 0.4116], ["Al", 0.9361, 0.0681, 0.2258], ["N", 0.4648, 0.3835, 0.6385], ["O", 0.0516, 0.0961, 0.792], ["Al", 0.1281, 0.4544, 0.4695], ["Zr", 0.393, 0.2631, 0.3009], ["Zr", 0.3546, 0.7336, 0.7332], ["Zr", 0.3925, 0.7149, 0.3737], ["O", 0.5433, 0.3167, 0.3821], ["O", 0.3787, 0.1626, 0.4929], ["O", 0.9043, 0.3002, 0.7207], ["O", 0.1143, 0.9572, 0.5615]]}, "run_times": ["r²SCAN and HSE06 on the channel's crystal in our DFT code (4 atoms): 11 s on 16 vCPUs (Intel Xeon).", "melt, quench and vibrations of the glass with PET-MAD, 6 runs (106 atoms): 1,608 to 2,401 s each on 4 vCPUs (AMD EPYC).", "r²SCAN relaxation of the glass in our DFT code, 6 runs (106 atoms): 167 to 1,464 s each on 16 vCPUs (Intel Xeon).", "levels of the glass in our DFT code, once with HSE06 and twice with dielectric-dependent PBE0, 6 runs (106 atoms): 333 to 1,215 s each on 16 vCPUs (Intel Xeon).", "melt and quench of the insulator on the channel with PET-MAD, 10 runs (282 atoms): 1,155 to 1,513 s each on 16 vCPUs (AMD EPYC).", "r²SCAN relaxation of the stack in our DFT code, 10 runs (372 atoms): 300 to 682 s each on 16 vCPUs (Intel Xeon)."]}